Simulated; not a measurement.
{"formula": "CeBiBr6", "space_group": "C2/m", "property": "magnetic ground state among collinear orders", "method": {"name": "r²SCAN+rVV10", "program": "dft", "known_error": "On compounds of Ce, Yb and the actinides in our tests, it told rightly whether a magnet has a net moment or is an antiferromagnet in 29 of 41, and gave moments to 30 of 43 that have no magnetic order. Its competing phases and elements may have used any of our builds. Put on one zero, their energies agreed within 0.13 meV per atom in nine of ten, but about one magnetic run in fifty ended in another state."}, "notes": ["The moments are spins alone, and a site's is that within a sphere whose radius is about 0.4 of its atom's shortest bond.", "The values with spin–orbit coupling rest on a further run, with no atom moved and the spins started along c. All the others leave it out. A small change in Ce's spin doesn't show that the coupling matters little.", "r²SCAN leaves the 4f electron of trivalent Ce at the Fermi level, which can make an insulator a metal. A partly filled 4f shell has several states in r²SCAN, and a calculation can end in one that is up to 0.1 eV per atom above the lowest.", "With spin–orbit coupling a gap in r²SCAN+rVV10 is usually too narrow, so it needn't be nearer the real one than the gap without.", "The moment on Ce is the spin alone, without the orbital moment, which opposes the spin and is usually larger."], "caution": "Some of these results are doubtful; see the notes after them.", "structure": {"cell": {"a": 7.131, "b": 11.716, "c": 7.125, "beta": 107.14}, "sites": [["Ce", "2a", 0, 0, 0], ["Bi", "2d", 0, 0.5, 0.5], ["Br", "4i", 0.2487, 0, 0.7456], ["Br", "8j", 0.2433, 0.3314, 0.7473]], "relaxed_in": "r²SCAN+rVV10", "starting_structure": "a calculated one from the Alexandria database"}, "values": {"magnetic_order": "antiferromagnetic", "kind_of_order_is_decided_in_this_method": false, "net_moment_μB_per_formula_unit": 0.0, "site_moments_μB": {"Ce": [1.01, -1.01]}, "with_spin_orbit": {"sizes_of_spin_moments_μB": {"Ce": 1.0}}, "without_it_on_the_same_k_points": {"sizes_of_spin_moments_μB": {"Ce": 1.01}}, "list_of_orders": [{"order": "the ground state's order (spins opposed in half of the Ce–Ce pairs at 6.86 Å and half at 7.13 Å)", "energy_meV_per_magnetic_atom": -1.9}, {"order": "spins opposed in none of the Ce–Ce pairs at 6.86 Å and half at 7.13 Å", "energy_meV_per_magnetic_atom": -0.1}, {"order": "spins opposed in all of the Ce–Ce pairs at 6.86 Å and none at 7.13 Å", "energy_meV_per_magnetic_atom": 0.0}, {"order": "parallel spins", "energy_meV_per_magnetic_atom": 0}]}, "ground_state": {"method": "r²SCAN+rVV10", "program": "dft", "energy_above_hull_meV_per_atom": 69}, "notes_on_the_results": {"notes": ["By their coarse meshes of k-points, the list's energies can be several meV off.", "The magnetic order is undecided, since the states that were compared may fill their orbitals differently. The values are for the one that ends lowest. Spins are opposed in half of the Ce–Ce pairs at 6.86 Å and in half at 7.13 Å. The spins form alternating (110) layers, 5.9 Å apart. With its spins parallel, the net moment is 1.00 μB per formula unit, which counts the spin outside the spheres too.", "This is the lowest state found from 11 collinear starts. The list's distances and energies, per Ce, are from rougher runs with fewer k-points, on the structure relaxed from parallel spins. With the two compared states relaxed and with the full k-points, this state lies 77 meV per Ce below parallel spins. The list leaves out further states, from +0.1 up.", "In our runs on such 4f spins, the parallel order and the best opposed one mostly lie within a few meV, so a difference this large probably comes from another filling of the 4f orbitals. So the order is in doubt.", "The spins lie far apart for so large a coupling. So the final difference probably comes from a distortion or a state that only one of the orders reached.", "Beside the open 4f shell of trivalent Ce, the gap in r²SCAN+rVV10 usually opens at the 4f levels, and one of this size was typically a third of HSE06's in our tests."]}}